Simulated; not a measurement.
{"formula": "Li6UO6", "space_group": "R-3m", "property": "orbital make-up of the electronic states", "method": {"name": "r²SCAN, with Löwdin's projections of the states", "program": "our DFT code", "known_error": "In our tests on 61 crystals, our DFT code and VASP agreed within 0.05 eV on a centre and 1 point on a share nine times in ten, but another choice of orbitals often changes a share by 10 to 60% of itself, and typically moves a centre by 0.1 eV, or by 0.3 for an early metal's d and 0.7 for a metal's p."}, "notes": ["Our DFT code projects the states on free atoms' orbitals, made orthogonal by Löwdin's method, and our own script averages over energy, so counts and shares are approximate.", "A shell's centre is the mean energy of the middle 80% of its filled states, over all its element's atoms, and its marks are the means around their 10% and 90% points. Its count includes its share of the bonds, so a formally empty shell has one too.", "What a shell has below the lowest energy that is counted, as in the 2s bands of N, O and F, is left out, so its count can be short.", "Energies are from the valence-band top, and states are counted down to −12 eV. A shell may have gaps between its marks, so its centre is a mean and needn't be a level. Weight in a distant band can pull a mark far out, and the centre too.", "In reality the 5f states of U are much changed by spin–orbit coupling and by correlation, which are left out, so their figures are only a rough guide.", "The shares of the highest filled and the lowest empty state are means over any states that are degenerate with them. Those within 0.3 eV can differ, since a flatter band nearby can outweigh that state.", "The rest of the states lies in shells that aren't named, such as most elements' outer s, or in no orbital, as between the atoms. Most metals' empty p shells aren't projected on, so their neighbours' counts and shares take in part of that weight.", "The d shell of U is wide enough to take in part of the neighbours' states, so its weight in the filled states can be too high.", "The remaining notes are on the crystal's structure and ground state.", "Where empty 5f levels set the gap, that in r²SCAN can be far narrower than a hybrid functional's, and we haven't tested it against measurement.", "With spin–orbit coupling a gap in r²SCAN is usually too narrow, so it needn't be nearer the real one than the gap without."], "structure": {"cell": {"a": 8.368, "c": 7.353}, "sites": [["Li", "18f", 0.3551, 0, 0], ["U", "3a", 0, 0, 0], ["O", "18h", 0.1241, 0.8759, 0.1456]], "relaxed_in": "r²SCAN", "starting_structure": "a calculated one from the Materials Project"}, "values": {"filled_shells": {"U 6d": {"electrons_per_atom": 1.8, "centre_eV": -3.05, "lower_mark_eV": -3.6, "upper_mark_eV": -2.3}, "U 5f": {"electrons_per_atom": 2.5, "centre_eV": -1.68, "lower_mark_eV": -2.4, "upper_mark_eV": -0.4}, "O 2p": {"electrons_per_atom": 5.0, "centre_eV": -1.8, "lower_mark_eV": -3.2, "upper_mark_eV": -0.5}}, "shares_within_0.3_eV_of_the_valence_band_top_percent": {"O 2p": 82, "U 5f": 10, "the rest": 8}, "shares_within_0.3_eV_of_the_conduction_band_bottom_percent": {"U 5f": 99, "O 2p": 1}, "shares_of_the_highest_filled_state_percent": {"O 2p": 76, "U 5f": 14, "the rest": 10}, "shares_of_the_lowest_empty_state_percent": {"U 5f": 99, "the rest": 1}}, "ground_state": {"method": "r²SCAN", "program": "our DFT code", "energy_above_hull_meV_per_atom": 0, "magnetic_order": "none"}, "run_times": {"this_property": ["Our DFT code, r²SCAN single point with density of states (13 atoms, 5×5×5 k-mesh, 11×11×11 k-mesh for the density of states): 11 s on 16 vCPUs (AMD EPYC)."]}}